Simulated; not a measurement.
{"formula": "Rb2Y2PuS6", "space_group": "C2/m", "property": "magnetic ordering temperature, exchange couplings and magnons", "method": {"name": "r²SCAN+rVV10 fit to collinear orders' energies, with a classical Monte Carlo", "program": "The DFT code and UppASD 6.0.2", "known_error": "Our tests had too few crystals with such spins to give its error."}, "notes": ["These values belong to the calculated collinear order, which may well not be the real one, and another order would have others.", "The couplings are from the energies of collinear orders, with the relaxed crystal held. 10 runs were made, in cells of up to 22 atoms. The k-meshes have 30 to 45 points. The order's distortion, which is averaged out of the structure, is left out of these runs too. It lowers the calculated order, so the model can understate that order's stability and its ordering temperature.", "The Curie–Weiss temperature is much rougher than an ordering temperature, and can have the wrong sign where couplings compete.", "With the same couplings, quantum spins S would have mean-field and Curie–Weiss temperatures (S + 1)/S times as large as these classical ones.", "The remaining notes are on the crystal's structure and ground state.", "A partly filled 5f shell has several states in r²SCAN, and a calculation can end in one that is up to 0.1 eV per atom above the lowest, with another gap and another ranking of the magnetic orders.", "r²SCAN puts the filled 5f levels of plutonium too high and the empty ones too low, so the real gap may be much wider than r²SCAN's.", "r²SCAN+rVV10 can choose the wrong magnetic order, or give one to a crystal that really has none."], "caution": "Some of these results are doubtful; see the notes after them.", "values": {"neel_temperature_K": null}, "structure": {"cell": {"a": 6.92, "b": 12.022, "c": 8.089, "beta": 106.95}, "sites": [["Rb", "4g", 0, 0.1687, 0], ["Y", "4h", 0, 0.3337, 0.5], ["Pu", "2c", 0, 0, 0.5], ["S", "4i", 0.2626, 0, 0.3113], ["S", "8j", 0.2267, 0.165, 0.6885]], "relaxed_in": "r²SCAN+rVV10", "starting_structure": "a calculated one from the Alexandria database"}, "ground_state": {"method": "r²SCAN+rVV10", "program": "dft", "energy_above_hull_meV_per_atom": 22, "magnetic_order": "antiferromagnetic"}, "notes_on_the_results": {"notes": ["Because of the f moments of Pu, none of the figures below is given as a value.", "They are fitted to E = −Σ J e·e over pairs of unit vectors, so a positive J favours parallel spins. There are 4 couplings, out to 9.0 Å, which take in those of longer bonds. The fit misses the energies by 0.02 meV per spin, where those energies span 6.7 meV per spin. The spins are Pu 4.0 μB, by the orders' net moments. Spin–orbit coupling is left out, and the functional describes the f moments of Pu badly, so what follows may be far from the truth. One of the orders lies 6.7 meV per spin below the calculated order.", "The chief couplings in meV, each with the first atom's number of such neighbours and how their spins lie: Pu–Pu −1.55 (2 at 6.92 Å, opposed), +0.11 (4 at 6.94 Å, half opposed), +1.67 (2 at 8.09 Å, opposed), −1.67 (2 at 8.98 Å, parallel).", "All of one atom's couplings add up to: Pu −3.57 meV. In such a sum each counts as positive where it favours this order. In the model, parallel spins lie 0.47 meV per spin below this order, with the structure held.", "Cooled in UppASD, the model ends in another collinear order, 6.7 meV per spin below this order. In that state the Pu–Pu pairs at 8.09 Å that are opposed in this order have a mean cosine of +1.00, and the Pu–Pu pairs at 8.98 Å that are parallel in this order have a mean cosine of −1.00.", "In a classical Monte Carlo (UppASD) the cooled state orders at 19 K, against 38 K in mean field. That state isn't the collinear order that was calculated. In one direction its order has next to no stiffness, since its layers or chains are hardly coupled or since couplings cancel, and a lone layer or chain of such spins never quite orders. So the Monte Carlo's figure is only an estimate: the temperature at which the order spreads across the finite sample that was simulated, or across one of its layers. Whether and where the real crystal orders would depend on its anisotropy and on quantum fluctuations, which are left out. The Curie–Weiss temperature is −10 K for these classical spins.", "The remaining notes are on the crystal's structure and ground state.", "The ground state's moments on plutonium are the spins alone, without the orbital moments that spin–orbit coupling brings. The real moments on plutonium, and their order, may be quite different, or they may vanish.", "In its magnetic order, a distortion strains the crystal by up to 0.4% and shifts atoms by up to 0.01 Å, which is averaged out in the structure that is given."]}, "run_times": {"this_property": ["r²SCAN+rVV10 single point, 10 runs (22 atoms, spin-polarised): from 59 s (40 k-points) to 11 min (45 k-points) on 16 vCPUs, summing to 32 min.", "UppASD, classical Heisenberg Monte Carlo temperature scan with the model's ground state (2 spins and 10 couplings per cell, supercells of some thousands of spins): 38 s on 16 vCPUs (Intel Xeon).", "Together these used 8.7 vCPU-hours."]}}